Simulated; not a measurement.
{"material": "amorphous SiO₂/largely crystalline HfO₂ with an oxide layer of 75% Mo and 25% Te", "family": "dipole layers between amorphous silica and largely crystalline hafnia", "design": {"dopant": "Te", "codopant": "Mo", "share": 75}, "added_cations_1e14_per_cm2": {"Mo": 5.44, "Te": 1.81}, "method": "Learned potentials made this structure. NEP89 quenched the two films, and PET-MAD relaxed them, and then, with every mass set to 25 u, melted the middle of the stack at 5000 K, held it at 3200 K for 4.5 ps, cooled it to 1400 K in 9 ps and then to 100 K, and relaxed it. r²SCAN at 500 eV (PAW, Γ point, dipole correction) then relaxed it for up to 12 steps, towards 0.12 eV/Å. Atoms tagged 0 stayed where the potentials put them, and those tagged 2 moved as one body. The undoped stacks' and crystalline oxides' values were calculated beforehand in the DFT code, with the same PAW files. A threshold shift is the vacuum step of a blank, which is the same stack with a layer of HfO₂, less this stack's.", "check_against_measurements": "This method missed its check: for six elements, differences between mean shifts were 0.32 V off, where 0.25 was allowed and predicting no change gives 0.44. That supports a large change's direction, and not its size. The other quantities are unchecked. No measured shift was compared for Mo. No measured shift was compared for Te.", "limits": "There is no silicon channel, gate metal or fixed charge, and the layer was put at the interface by hand. The potentials have no explicit long-range electrostatics. PET-MAD's energies favour large dipoles more than r²SCAN's do, so it probably exaggerates differences between layers. The slab's free faces can set its gap. The melt's height is fixed by an assumed volume for each oxide, which the added thickness mostly repeats.", "note": "This is one small glass. Its step scatters from glass to glass by 0.6 to 1.2 V, depending on the layer, so only the mean of many is a prediction. A state's shares are as the DFT code divides it among the atoms, and another division would give other shares.", "zero_of_the_shifts": "The blank only adds HfO₂ to HfO₂, which should shift nothing, yet its vacuum step lies 0.26 ± 0.05 V from that of the stack with no layer, for an unknown cause. So the zero of these shifts is unsure by about that much, and those from the blank were mostly more negative than the measured ones.", "threshold_shift_of_all_cells_V": {"mean": -0.479, "standard_error": 0.072, "cells": 123, "mean_from_the_stack_with_no_layer": -0.195}, "r2SCAN": {"vacuum_step_hafnia_less_silica_eV": -1.454, "slab_gap_eV": 2.393, "highest_filled_state_shares": {"O": 0.75, "Si": 0.04, "Hf": 0.0, "Mo": 0.0, "Te": 0.2}, "lowest_empty_state_shares": {"O": 0.37, "Si": 0.0, "Hf": 0.04, "Mo": 0.59, "Te": 0.0}, "threshold_shift_V": 0.031, "largest_force_left_eV_per_angstrom": 0.13, "dopants": {"Mo": {"effective_coordination_number": 4.19, "oxygen_bond_angstrom": 1.814, "share_of_its_oxygens_on_Si": 0.23, "share_of_its_oxygens_on_Hf": 0.42}, "Te": {"effective_coordination_number": 3.64, "oxygen_bond_angstrom": 1.971, "share_of_its_oxygens_on_Si": 0.57, "share_of_its_oxygens_on_Hf": 0.0}}, "Si_O_Si_bridges": 42, "oxygens_on_one_Si": 12, "O_O_bonds": 0}, "structure_from_the_learned_potentials": {"cell_angstrom": [10.5, 10.5, 31.0], "elements": "O O Si O O O O O O Si Si O Si Si Si O O O Si O O O Si O O O Si Si O O Si O O O Si O Si O O Si O O O O O Si O Si O Si Si O O Si Si Si O O O O O Si O O O O Si Si O O O O Hf Hf O Hf O O Hf O Hf O O Hf Hf O Hf O Hf O O O O O O Hf O O O O O Hf O Hf O O Hf Hf O O Hf O O O O O O O O O Hf O O O O Hf O O Hf Hf Hf O O Hf O Hf Hf O O O O O Hf O O Mo O O O O O O O O O O O O Mo Mo Mo O Mo Mo O O O O O Te Te O O O", "tags": "100001000111110101000100000111101001000111011101100111001001000100101010111212121111222121222211111122111121212122212122121122121111222222221122111111111111111111111111111111", "positions_angstrom": [[5.535, 4.494, 10.371], [2.27, 1.735, 8.588], [4.449, 5.534, 6.39], [8.019, 7.15, 5.398], [8.524, 3.012, 6.622], [0.357, 4.418, 10.738], [5.318, 6.712, 5.649], [0.569, 9.319, 8.838], [6.514, 10.289, 7.888], [2.921, 0.786, 9.745], [2.306, 5.623, 12.47], [5.827, 8.753, 9.98], [0.606, 1.098, 11.77], [2.288, 3.759, 16.241], [6.81, 8.898, 8.705], [6.698, 8.259, 12.378], [5.598, 1.404, 6.025], [8.326, 9.061, 9.338], [6.651, 0.181, 6.29], [6.735, 7.722, 7.596], [9.37, 0.597, 8.041], [2.728, 3.334, 14.752], [8.494, 4.187, 7.735], [1.124, 5.967, 8.513], [9.398, 8.479, 7.089], [2.342, 7.92, 7.367], [1.857, 1.486, 7.0], [9.675, 3.393, 10.352], [4.236, 1.483, 10.39], [7.1, 5.5, 12.251], [1.243, 0.96, 17.249], [7.057, 4.287, 8.435], [6.053, 2.78, 12.11], [2.818, 5.676, 6.296], [5.484, 4.293, 8.78], [2.79, 4.089, 12.288], [4.62, 2.615, 6.523], [8.17, 0.663, 5.853], [8.886, 5.684, 7.319], [5.51, 9.084, 11.591], [0.982, 5.596, 13.482], [1.479, 8.919, 13.315], [1.88, 10.378, 6.768], [3.41, 6.48, 13.298], [10.134, 1.932, 10.801], [0.65, 5.905, 10.093], [4.791, 5.529, 7.986], [6.729, 4.102, 11.447], [5.8, 0.16, 11.936], [1.972, 9.331, 8.002], [1.638, 6.504, 7.047], [8.186, 3.652, 10.915], [1.209, 2.02, 12.982], [2.634, 2.778, 13.247], [9.27, 1.555, 6.718], [6.573, 7.714, 5.976], [4.023, 8.675, 12.024], [0.367, 1.914, 6.441], [4.869, 4.063, 5.79], [3.84, 1.746, 12.967], [4.868, 2.918, 8.124], [9.285, 6.987, 6.436], [3.149, 9.836, 8.994], [7.756, 9.28, 16.981], [9.59, 3.572, 8.763], [6.321, 9.27, 5.503], [4.998, 1.555, 11.846], [9.541, 9.507, 8.345], [1.864, 0.546, 10.939], [3.066, 2.214, 6.203], [1.906, 6.337, 11.071], [0.346, 6.641, 6.045], [4.732, 4.102, 21.423], [8.333, 4.26, 21.517], [10.201, 8.371, 21.467], [3.122, 0.604, 24.065], [9.113, 0.111, 19.926], [8.372, 9.695, 23.586], [4.914, 9.364, 21.536], [6.621, 7.29, 25.6], [2.562, 8.893, 17.427], [4.828, 2.652, 19.849], [10.032, 5.42, 21.895], [5.989, 9.324, 18.311], [10.122, 5.851, 24.076], [3.118, 4.477, 25.55], [8.375, 3.186, 25.173], [1.205, 0.578, 20.497], [4.873, 8.438, 25.17], [2.431, 0.641, 18.336], [1.373, 6.967, 23.784], [4.871, 1.722, 23.78], [4.872, 6.969, 23.782], [3.12, 9.727, 25.533], [10.212, 8.636, 17.98], [8.485, 9.342, 21.48], [3.282, 0.274, 21.863], [10.125, 2.931, 21.987], [4.396, 9.426, 17.235], [6.19, 6.948, 18.021], [10.12, 7.289, 25.599], [3.122, 5.85, 24.076], [7.795, 8.583, 19.522], [3.168, 1.384, 20.132], [3.47, 6.876, 17.96], [4.41, 9.287, 14.464], [6.621, 5.854, 24.073], [6.51, 1.58, 20.196], [10.126, 2.037, 25.593], [8.018, 5.314, 19.625], [8.372, 8.441, 25.171], [6.666, 0.321, 21.793], [8.377, 4.446, 23.593], [1.376, 1.721, 23.774], [1.368, 9.693, 23.586], [6.771, 5.626, 21.894], [6.624, 9.733, 25.542], [3.173, 8.18, 21.729], [4.877, 9.694, 23.587], [10.127, 4.479, 25.551], [1.443, 9.269, 21.412], [3.122, 2.034, 25.6], [5.022, 8.144, 19.857], [4.893, 5.554, 19.994], [4.868, 4.443, 23.594], [4.871, 3.186, 25.175], [6.552, 3.133, 21.639], [6.622, 4.48, 25.544], [3.144, 6.818, 20.123], [6.6, 6.845, 20.218], [1.313, 4.426, 21.394], [3.124, 5.528, 21.937], [8.371, 6.97, 23.782], [10.124, 0.602, 24.066], [6.622, 2.04, 25.596], [1.372, 8.437, 25.171], [6.622, 0.604, 24.068], [3.124, 7.287, 25.602], [10.121, 9.731, 25.541], [8.373, 1.721, 23.78], [2.111, 8.566, 19.466], [2.927, 3.03, 21.383], [1.375, 3.186, 25.172], [1.372, 4.442, 23.591], [7.012, 0.562, 18.532], [8.048, 4.85, 17.768], [0.793, 2.883, 19.799], [4.926, 6.397, 15.645], [1.492, 10.21, 16.256], [9.019, 5.942, 16.83], [2.539, 7.873, 15.538], [9.301, 7.692, 12.739], [8.467, 2.546, 20.146], [9.099, 4.842, 14.472], [6.702, 8.231, 21.764], [9.781, 6.715, 10.279], [10.249, 7.478, 15.117], [1.615, 5.63, 19.889], [4.826, 5.848, 17.205], [3.201, 8.28, 13.89], [9.001, 9.809, 18.139], [10.12, 10.409, 12.287], [10.44, 5.718, 14.987], [10.142, 1.75, 20.607], [10.133, 0.786, 17.675], [1.483, 2.49, 16.825], [9.869, 0.449, 22.054], [6.306, 4.506, 17.272], [4.882, 0.121, 19.867], [7.989, 7.114, 11.417], [10.123, 9.142, 13.769], [3.58, 4.329, 17.048], [8.819, 3.376, 17.618], [1.146, 4.944, 16.17]]}, "structure_after_r2SCAN": {"cell_angstrom": [10.5, 10.5, 31.0], "elements": "O O Si O O O O O O Si Si O Si Si Si O O O Si O O O Si O O O Si Si O O Si O O O Si O Si O O Si O O O O O Si O Si O Si Si O O Si Si Si O O O O O Si O O O O Si Si O O O O Hf Hf O Hf O O Hf O Hf O O Hf Hf O Hf O Hf O O O O O O Hf O O O O O Hf O Hf O O Hf Hf O O Hf O O O O O O O O O Hf O O O O Hf O O Hf Hf Hf O O Hf O Hf Hf O O O O O Hf O O Mo O O O O O O O O O O O O Mo Mo Mo O Mo Mo O O O O O Te Te O O O", "tags": "100001000111110101000100000111101001000111011101100111001001000100101010111212121111222121222211111122111121212122212122121122121111222222221122111111111111111111111111111111", "positions_angstrom": [[5.538, 4.465, 10.376], [2.27, 1.735, 8.588], [4.449, 5.534, 6.39], [8.019, 7.15, 5.398], [8.524, 3.012, 6.622], [0.341, 4.337, 10.741], [5.318, 6.712, 5.649], [0.569, 9.319, 8.838], [6.514, 10.289, 7.888], [2.93, 0.781, 9.734], [2.408, 5.352, 12.377], [5.819, 8.705, 9.958], [0.595, 0.979, 11.773], [2.258, 3.321, 16.193], [6.81, 8.898, 8.705], [6.746, 8.183, 12.334], [5.598, 1.404, 6.025], [8.326, 9.061, 9.338], [6.651, 0.181, 6.29], [6.735, 7.722, 7.596], [9.37, 0.597, 8.041], [2.8, 3.136, 14.692], [8.494, 4.187, 7.735], [1.124, 5.967, 8.513], [9.398, 8.479, 7.089], [2.342, 7.92, 7.367], [1.857, 1.486, 7.0], [9.659, 3.31, 10.351], [4.263, 1.442, 10.376], [7.15, 5.423, 12.256], [1.271, 0.432, 17.044], [7.057, 4.287, 8.435], [6.027, 2.731, 12.116], [2.818, 5.676, 6.296], [5.484, 4.293, 8.78], [2.841, 3.808, 12.171], [4.62, 2.615, 6.523], [8.17, 0.663, 5.853], [8.886, 5.684, 7.319], [5.564, 9.016, 11.567], [1.203, 5.363, 13.5], [1.597, 8.53, 13.2], [1.88, 10.378, 6.768], [3.637, 6.17, 13.087], [10.1, 1.848, 10.847], [0.677, 5.82, 10.09], [4.791, 5.529, 7.986], [6.726, 4.043, 11.446], [5.857, 0.089, 11.896], [1.972, 9.331, 8.002], [1.638, 6.504, 7.047], [8.162, 3.553, 10.894], [1.204, 1.85, 13.02], [2.663, 2.556, 13.206], [9.27, 1.555, 6.718], [6.573, 7.714, 5.976], [4.065, 8.611, 12.012], [0.367, 1.914, 6.441], [4.869, 4.063, 5.79], [3.867, 1.514, 12.957], [4.868, 2.918, 8.124], [9.285, 6.987, 6.436], [3.149, 9.836, 8.994], [7.848, 8.619, 16.805], [9.59, 3.572, 8.763], [6.321, 9.27, 5.503], [5.028, 1.467, 11.826], [9.541, 9.507, 8.345], [1.872, 0.53, 10.918], [3.066, 2.214, 6.203], [1.988, 6.144, 11.034], [0.346, 6.641, 6.045], [4.817, 3.443, 21.214], [8.389, 3.565, 21.323], [10.26, 7.651, 21.244], [3.192, -0.128, 23.876], [9.188, -0.554, 19.752], [8.442, 8.963, 23.397], [4.969, 8.686, 21.35], [6.69, 6.558, 25.41], [2.593, 8.364, 17.271], [4.921, 1.997, 19.666], [10.095, 4.686, 21.701], [6.067, 8.66, 18.112], [10.191, 5.119, 23.887], [3.188, 3.745, 25.36], [8.445, 2.455, 24.983], [1.294, -0.046, 20.313], [4.943, 7.706, 24.981], [2.458, 0.073, 18.127], [1.443, 6.235, 23.594], [4.94, 0.99, 23.59], [4.942, 6.238, 23.592], [3.19, 8.996, 25.344], [10.331, 8.095, 17.802], [8.559, 8.634, 21.288], [3.351, -0.397, 21.675], [10.184, 2.179, 21.852], [4.437, 8.868, 17.112], [6.249, 6.319, 17.837], [10.19, 6.558, 25.41], [3.192, 5.118, 23.887], [7.848, 7.92, 19.344], [3.257, 0.724, 19.945], [3.526, 6.323, 17.788], [4.761, 8.604, 14.459], [6.691, 5.122, 23.884], [6.588, 0.904, 20.027], [10.196, 1.305, 25.403], [8.077, 4.656, 19.43], [8.442, 7.709, 24.982], [6.745, -0.378, 21.61], [8.447, 3.714, 23.404], [1.446, 0.989, 23.585], [1.437, 8.961, 23.396], [6.805, 4.91, 21.689], [6.694, 9.001, 25.353], [3.211, 7.516, 21.56], [4.947, 8.962, 23.398], [10.196, 3.747, 25.361], [1.466, 8.628, 21.232], [3.192, 1.302, 25.41], [5.079, 7.487, 19.68], [4.944, 4.902, 19.773], [4.937, 3.711, 23.404], [4.941, 2.454, 24.985], [6.619, 2.43, 21.474], [6.692, 3.748, 25.355], [3.192, 6.191, 19.94], [6.655, 6.182, 20.029], [1.394, 3.751, 21.187], [3.203, 4.841, 21.741], [8.44, 6.238, 23.592], [10.194, -0.13, 23.877], [6.692, 1.308, 25.406], [1.442, 7.705, 24.981], [6.692, -0.128, 23.878], [3.194, 6.555, 25.413], [10.191, 8.999, 25.352], [8.443, 0.989, 23.59], [2.175, 7.965, 19.308], [3.003, 2.361, 21.17], [1.444, 2.454, 24.983], [1.442, 3.71, 23.402], [7.112, -0.106, 18.354], [8.08, 4.243, 17.568], [0.812, 2.266, 19.628], [4.88, 5.649, 15.505], [1.534, 9.698, 16.036], [8.989, 5.39, 16.626], [2.65, 7.442, 15.382], [9.302, 7.549, 12.748], [8.532, 1.885, 19.958], [9.254, 4.536, 14.197], [6.76, 7.528, 21.589], [9.845, 6.671, 10.32], [10.302, 7.116, 15.085], [1.676, 4.992, 19.703], [4.841, 5.201, 17.098], [3.411, 7.892, 13.777], [9.069, 9.219, 17.95], [10.22, 10.214, 12.299], [10.519, 5.377, 14.914], [10.213, 1.076, 20.435], [10.169, 0.223, 17.486], [1.497, 1.957, 16.605], [10.014, -0.316, 21.862], [6.34, 3.864, 17.118], [4.963, -0.534, 19.693], [8.03, 7.014, 11.405], [10.331, 8.89, 13.729], [3.541, 3.74, 17.106], [8.902, 2.803, 17.364], [1.115, 4.5, 16.17]]}, "run_times": ["melt and quench of 2 cells with the learned potential PET-MAD, 64 runs (174 atoms): 2,649 to 7,517 s each on 4 vCPUs (AMD EPYC, Intel Xeon).", "r²SCAN relaxation, 128 runs (174 atoms): 119 to 996 s each on 16 vCPUs (AMD EPYC, Intel Xeon).", "HSE06 single point, 4 runs (174 atoms): 611 to 1,104 s each on 16 vCPUs (AMD EPYC, Intel Xeon)."]}